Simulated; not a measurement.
{"formula": "C8H3Cl2FN2", "space_group": "P2_1/c", "property": "orbital make-up of the electronic states", "method": {"name": "r²SCAN+rVV10, with Löwdin's projections of the states", "program": "our DFT code", "known_error": "In our tests on 61 crystals, our DFT code and VASP agreed within 0.05 eV on a centre and 1 point on a share nine times in ten, but another choice of orbitals often changes a share by 10 to 60% of itself, and typically moves a centre by 0.1 eV, or by 0.3 for an early metal's d and 0.7 for a metal's p."}, "notes": ["Our DFT code projects the states on free atoms' orbitals, made orthogonal by Löwdin's method, and our own script averages over energy, so counts and shares are approximate.", "A shell's centre is the mean energy of the middle 80% of its filled states, over all its element's atoms, and its marks are the means around their 10% and 90% points. Its count includes its share of the bonds, so a formally empty shell has one too.", "Energies are from the valence-band top, and states are counted down to −12 eV. A shell may have gaps between its marks, so its centre is a mean and needn't be a level. Weight in a distant band can pull a mark far out, and the centre too.", "The shares of the highest filled and the lowest empty state are means over any states that are degenerate with them. Those within 0.3 eV can differ, since a flatter band nearby can outweigh that state.", "The rest of the states lies in shells that aren't named, such as most elements' outer s, or in no orbital, as between the atoms.", "The remaining notes are on the crystal's structure and ground state.", "In a crystal of molecules, the gap in r²SCAN+rVV10 was typically 35 to 45% narrower than by G₀W₀ in our tests."], "caution": "Some of these results are doubtful; see the notes after them.", "values": {"filled_shells": {"C 2p": {"electrons_per_atom": 2.6, "centre_eV": -5.24, "lower_mark_eV": -9.9, "upper_mark_eV": -1.0}, "H 1s": {"electrons_per_atom": 0.7, "centre_eV": -5.83, "lower_mark_eV": -9.7, "upper_mark_eV": -3.3}, "N 2p": {"electrons_per_atom": 3.6, "centre_eV": -3.89, "lower_mark_eV": -10.2, "upper_mark_eV": -0.7}, "Cl 3p": {"electrons_per_atom": 5.0, "centre_eV": -2.96, "lower_mark_eV": -6.4, "upper_mark_eV": -1.6}, "F 2p": {"electrons_per_atom": 5.3, "centre_eV": -5.83, "lower_mark_eV": -9.2, "upper_mark_eV": -2.9}}, "shares_within_0.3_eV_of_the_valence_band_top_percent": {"C 2p": 75, "Cl 3p": 13, "N 2p": 11, "the rest": 1}, "shares_within_0.3_eV_of_the_conduction_band_bottom_percent": {"C 2p": 69, "N 2p": 21, "Cl 3p": 5, "F 2p": 1, "the rest": 4}, "shares_of_the_highest_filled_state_percent": {"C 2p": 75, "Cl 3p": 15, "N 2p": 10, "the rest": 1}, "shares_of_the_lowest_empty_state_percent": {"C 2p": 67, "N 2p": 23, "Cl 3p": 6, "F 2p": 1, "the rest": 4}}, "structure": {"cell": {"a": 3.687, "b": 14.874, "c": 14.177, "beta": 98.77}, "sites": [["C", "4e", 0.0488, 0.2462, 0.2432], ["C", "4e", 0.2252, 0.1653, 0.2767], ["C", "4e", 0.2295, 0.0858, 0.223], ["C", "4e", 0.2271, 0.1883, 0.8854], ["C", "4e", 0.405, 0.1679, 0.3732], ["C", "4e", 0.4075, 0.011, 0.2631], ["C", "4e", 0.4118, 0.5911, 0.0863], ["C", "4e", 0.4159, 0.5159, 0.1422], ["H", "4e", 0.0901, 0.0843, 0.15], ["H", "4e", 0.2713, 0.5924, 0.0135], ["H", "4e", 0.4103, 0.5516, 0.7247], ["N", "4e", 0.0458, 0.1815, 0.796], ["N", "4e", 0.404, 0.2437, 0.4273], ["Cl", "4e", 0.1797, 0.7477, 0.8717], ["Cl", "4e", 0.2221, 0.0904, 0.9524], ["F", "4e", 0.2411, 0.0581, 0.6052]], "relaxed_in": "r²SCAN+rVV10", "starting_structure": "a measured one from the Crystallography Open Database"}, "ground_state": {"method": "r²SCAN+rVV10", "program": "our DFT code", "energy_above_hull_meV_per_atom": 247, "magnetic_order": "none"}, "notes_on_the_results": {"notes": ["What a shell has below the lowest energy that is counted, as in the 2s bands of N, O and F, is left out, so its count can be short. That limit may run through a band here, so the marks and centres of N 2p may depend on it.", "The remaining notes are on the crystal's structure and ground state.", "Its volume ends 7% smaller than in the measured structure from which it began. The calculation leaves out thermal and zero-point expansion."]}, "run_times": {"this_property": ["Our DFT code, r²SCAN+rVV10 single point with density of states (64 atoms, 63 k-points, 240-point k-mesh for the density of states): 4.3 min on 16 vCPUs (Intel Xeon)."]}}